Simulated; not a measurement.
{"formula": "NaLaCu2F8", "space_group": "I422", "property": "altermagnetism and spin splitting", "method": {"name": "r²SCAN+U (U = 3 eV on Cu)", "program": "dft", "known_error": "Its classing of a given order agreed with a second analysis for all 137 antiferromagnets in our tests, so it is as sure as the calculated order and structure."}, "notes": ["The remaining notes are on the crystal's structure and ground state.", "In our tests on five chlorides and bromides, the gap in r²SCAN with a U was up to 1.5 eV too narrow. We have tested no fluoride, whose gap may be several eV too narrow.", "r²SCAN+U can choose the wrong magnetic order, or give one to a crystal that really has none."], "structure": {"cell": {"a": 5.492, "c": 10.569}, "sites": [["Na", "2a", 0, 0, 0], ["La", "2b", 0, 0, 0.5], ["Cu", "4d", 0, 0.5, 0.25], ["F", "16k", 0.175, 0.3235, 0.6255]], "relaxed_in": "r²SCAN+U (U = 3 eV on Cu)", "starting_structure": "a guess, made by putting other elements into another crystal's structure, and relaxing or resizing it with learned potentials"}, "values": {"is_altermagnet": false, "largest_spin_moment_within_a_sphere_μB": 0.79, "best_other_order_less_best_altermagnet_meV_per_magnetic_atom": -0.6}, "ground_state": {"method": "r²SCAN+U", "program": "dft", "energy_above_hull_meV_per_atom": 17, "magnetic_order": "antiferromagnetic"}, "notes_on_the_results": {"notes": ["In the calculated order, spins are parallel out to 3.88 Å, and opposed in all of the Cu–Cu pairs at 5.28 Å and in none at 5.49 Å. The real crystal's pattern can be another.", "It isn't an altermagnet, since a translation takes one spin's atoms to the other's, which makes the two spins' bands the same at every k-point. Of the orders that were searched, the best altermagnet lies 0.6 meV per Cu higher. That compares the best order of each sort on the structure and k-points of the search's rougher runs, and so leaves out what each gains by relaxing."]}}